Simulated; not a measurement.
{"formula": "BP", "space_group": "R-3m", "property": "band gap", "method": {"name": "HSE06, without phonons or spin–orbit coupling, but for the values that name the coupling", "program": "dft", "known_error": "In our tests on 150 semiconductors to which it gave 1 to 4 eV, HSE06 missed the measured gap by 0.3 eV on average, and was up to about 1 eV too narrow in ionic ones."}, "notes": ["HSE06's band edges were sought on its k-mesh, at points where the ground state's bands lie at or near their edges, and where its own levels pointed to a narrower gap. So a place that symmetry doesn't fix is usually taken from those bands, and is only rough.", "Coordinates of k are in the reciprocal axes of the conventional cell."], "values": {"band_gap_eV": 1.48, "gap_type": "indirect", "valence_top_at": "Γ", "conduction_bottom_at": "near k = (0, 0.44, 1.22)", "least_direct_gap_eV": 3.32, "least_direct_gap_at": "zone-boundary point k = (0, 0.5, 1)", "band_gap_with_spin_orbit_eV": 1.48}, "measured": ["Measured on BP (F-43m): band gap 2.0 eV (300 K).", "Measured on BP (adamantine, F-43m): band gap 2.0 eV (300 K).", "Measured on BP (F-43m): band gap 2.1 eV (indirect).", "Measured on BP (F-43m): smallest direct gap 4.25 eV (film, photo- and electroreflectance)."], "structure": {"cell": {"a": 3.213, "c": 15.731}, "sites": [["B", "6c", 0, 0, 0.0564], ["P", "6c", 0, 0, 0.43]], "relaxed_in": "r²SCAN", "starting_structure": "a calculated one from the Alexandria database"}, "ground_state": {"method": "r²SCAN", "program": "dft", "energy_above_hull_meV_per_atom": 107, "band_gap_eV": 0.98, "magnetic_order": "none"}, "notes_on_the_results": {"notes": ["Spin–orbit coupling doesn't change the gap in r²SCAN on this structure, and so is taken not to change HSE06's.", "The remaining notes are on the crystal's structure and ground state.", "The crystal lies 107 meV per atom above another structure of this formula, a measured one (COD 9008835) in space group F-43m."]}, "run_times": {"this_property": ["HSE06 single point with band energies (4 atoms, 432 k-points, bands at 1 k-point): 8 s on 16 vCPUs (AMD EPYC).", "r²SCAN+SOC single point with band energies (4 atoms, 338 k-points, with a search for the band edges over many further k-points): 9 s on 4 vCPUs (AMD EPYC).", "Together these used 2.7 vCPU-minutes.", "Of these, the runs added for a study of the band edges with spin–orbit coupling (methods run: r²SCAN+SOC) used 36 vCPU-seconds.", "A calculation may also rest on runs that weren't added for it."]}}